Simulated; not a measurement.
{"formula": "SrAuIn", "space_group": "P-62m", "property": "Bader charges", "method": {"name": "r²SCAN, with Bader's analysis of the density", "program": "our DFT code", "known_error": "In our tests on over 100 crystals, our DFT code's and VASP's mean charges of an element differed by 0.01 e in the median, and by about 0.3 e at most, in perchlorates, where our DFT code's match a calculation with all the electrons."}, "notes": ["Sites are numbered by element in the order of the structure's list, and are given only where an element's atoms differ by 0.05 e or more.", "A Bader charge is not an oxidation state: in a salt it's usually smaller, and in an alloy it also counts how the atoms share the space.", "Our own script averages the atoms' charges, and gives any maximum of the density on a bond between two like atoms of a non-metal or metalloid to those atoms.", "Electrons between the atoms, as in an electride, count as an atom's unless the density has a maximum there.", "The values leave out spin–orbit coupling."], "caution": "The crystal's structure or ground state is in some doubt; see the notes after the results.", "values": {"mean_charges_e": {"Sr": 1.37, "Au": -1.33, "In": -0.05}, "charges_of_unlike_sites_e": {"Au1": -1.29, "Au2": -1.34}, "mean_basin_volumes_Å3": {"Sr": 19.5, "Au": 32.3, "In": 27.3}}, "structure": {"cell": {"a": 7.913, "c": 4.374}, "sites": [["Sr", "3f", 0.4125, 0, 0], ["Au", "1a", 0, 0, 0], ["Au", "2d", "1/3", "2/3", 0.5], ["In", "3g", 0.758, 0, 0.5]], "relaxed_in": "r²SCAN", "starting_structure": "a calculated one from the Alexandria database"}, "ground_state": {"method": "r²SCAN", "program": "our DFT code", "energy_above_hull_meV_per_atom": 20, "magnetic_order": "none"}, "notes_on_the_results": {"notes": ["The remaining notes are on the crystal's structure and ground state.", "The crystal lies 20 meV per atom above another structure of this formula, one from the Materials Project in space group Pnma."]}, "run_times": {"this_property": ["Our DFT code, r²SCAN single point with Bader charges (9 atoms, 539 k-points): 34 s on 4 vCPUs (AMD EPYC)."]}}